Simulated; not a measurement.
{"formula": "Zr2VTe6", "space_group": "C2/m", "property": "band gap", "method": {"name": "HSE06, without phonons or spin–orbit coupling", "program": "dft", "known_error": "In our tests HSE06 left no gap in two magnets that are measured to have one of about 1 eV or more."}, "notes": ["The calculation keeps the crystal's symmetry, so it could miss a gap that needs orbitals or charges to order, or atoms to pair.", "The remaining notes are on the crystal's structure and ground state.", "r²SCAN+rVV10 can give a metal moments that are too large, or that the real one lacks, and can choose the wrong order."], "caution": "The crystal's structure or ground state is in some doubt; see the notes after the results.", "values": {"band_gap_eV": 0.0}, "structure": {"cell": {"a": 14.915, "b": 3.944, "c": 9.45, "beta": 108.39}, "sites": [["Zr", "4i", 0.3365, 0, 0.6741], ["V", "2a", 0, 0, 0], ["Te", "4i", 0.0189, 0, 0.3019], ["Te", "4i", 0.3105, 0, 0.3541], ["Te", "4i", 0.366, 0, 0.9848]], "relaxed_in": "r²SCAN+rVV10", "starting_structure": "a calculated one from the Alexandria database"}, "ground_state": {"method": "r²SCAN+rVV10", "program": "dft", "energy_above_hull_meV_per_atom": 57, "band_gap_eV": 0.0, "band_gap_with_spin_orbit_eV": 0.0, "magnetic_order": "antiferromagnetic", "kind_of_order_is_decided_in_this_method": false}, "notes_on_the_results": {"notes": ["The remaining notes are on the crystal's structure and ground state.", "The magnetic order is undecided, since the lowest states are too close to rank with confidence."]}, "run_times": {"this_property": ["HSE06 single point with band energies (18 atoms, 40 k-points, bands at 7 k-points, spin-polarised): 92 s on 32 vCPUs (AMD EPYC).", "PBEsol+U single point, 4 runs (18 atoms, 12 k-points, spin-polarised): 15 to 21 s each on 4 vCPUs (AMD EPYC), summing to 73 s.", "PBEsol+U search for the lowest filling of the orbitals (18 atoms, 12 k-points, spin-polarised, light settings): 59 s on 4 vCPUs (AMD EPYC).", "HSE06 single point (18 atoms, 40 k-points, spin-polarised): 54 s on 32 vCPUs (AMD EPYC).", "Together these used 87 vCPU-minutes."]}}